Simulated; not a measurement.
{"formula": "Cs3LiMg2Cl8", "space_group": "P-3m1", "property": "refractive index and optical absorption", "method": {"name": "r²SCAN+rVV10 by independent particles, moved to HSE06's gap, without excitons, local fields, phonons or spin–orbit coupling", "program": "dft", "known_error": "In our tests on 54 crystals with direct gaps over 1.2 eV, it missed the refractive index measured below the gap by 3% on average, while Abbe numbers were about a quarter too high, and absorption near the edge was often only half the measured."}, "notes": ["The onsets rest on HSE06's gap, which is too narrow in such halides, and leave out excitons, which lower a real edge and so take back part of that error. In our tests on five, that gap lay from 1.5 eV under the measured edge of absorption to 0.3 above it.", "The remaining notes are on the crystal's structure and ground state.", "The gap of a halide in r²SCAN+rVV10 is typically 25 to 35% too narrow, by our tests."], "values": {"refractive_index_at_long_wavelengths": 1.62, "electronic_permittivity": 2.63, "refractive_index_at_589_nm": 1.64, "refractive_index_at_589_nm_by_polarisation": {"across c": 1.63, "along c": 1.65}, "birefringence_at_long_wavelengths": 0.015, "birefringence_at_589_nm": 0.016, "abbe_number": 51, "onset_of_direct_absorption_at_1_per_μm_eV": 6.71, "onset_above_band_gap_eV": 0.09, "onset_of_direct_absorption_at_10_per_μm_eV": 7.58, "direct_absorption_at_589_nm_per_μm": 0, "efficiency_of_an_ideal_solar_cell_0.5_μm_thick_by_direct_absorption_percent": 0.0}, "structure": {"cell": {"a": 7.175, "c": 9.435}, "sites": [["Cs", "1a", 0, 0, 0], ["Cs", "2d", "1/3", "2/3", 0.3676], ["Li", "1b", 0, 0, 0.5], ["Mg", "2d", "1/3", "2/3", 0.777], ["Cl", "2d", "1/3", "2/3", 0.0187], ["Cl", "6i", 0.1622, 0.8378, 0.6739]], "relaxed_in": "r²SCAN+rVV10", "starting_structure": "a calculated one from the Alexandria database"}, "ground_state": {"method": "r²SCAN+rVV10", "program": "dft", "energy_above_hull_meV_per_atom": 54, "magnetic_order": "none"}, "notes_on_the_results": {"notes": ["Every transition is moved up by 0.73 eV, which makes the least direct gap 6.65 eV, as in HSE06. The band gap in HSE06 is 6.62 eV, and without phonons nothing is absorbed between the two.", "The transition across r²SCAN+rVV10's least direct gap, at Γ, is allowed: its Kane energy 2|p|²/m is 2.94 eV, as a mean over polarisations (4.4 across c and 0.00 along c). That is summed over the 3 transitions within about 0.03 eV of the lowest. Another strong transition lies only 0.09 eV higher, and isn't counted.", "Some polarisation reaches 1 per μm at 6.69 eV, and at 7.06 eV all of them do, a spread of 0.37 eV. By axis, it is first reached at 6.69 eV across c and 7.06 eV along c.", "Up to 14 eV, the mean ε₂, smoothed by 0.1 eV, has peaks of 3.8 at 9.0 eV and 3.5 at 10.7 eV."]}, "run_times": {"this_property": ["HSE06 single point with band energies (14 atoms, 18 k-points, bands at 2 k-points): 30 s on 16 vCPUs (Intel Xeon).", "r²SCAN+rVV10 single point with independent-particle optics (14 atoms, 48 k-points, 133 bands, k·p interpolation between the k-points): 65 s on 4 vCPUs (Intel Xeon).", "r²SCAN+rVV10 single point with independent-particle optics (14 atoms, 48 k-points, 1 k-point for the optics, 46 empty bands): 45 s on 4 vCPUs (Intel Xeon).", "Together these used 15 vCPU-minutes."]}}